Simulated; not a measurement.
{"formula": "TlSr2CoO5", "space_group": "Cmc2_1", "property": "band gap", "method": {"name": "HSE06, without phonons or spin–orbit coupling, but for the values that name the coupling", "program": "dft", "known_error": "In our tests on 44 magnetic insulators of 3d metals, HSE06 missed the measured gap, mostly an edge of absorption, by 0.7 eV on average, and was usually too wide."}, "notes": ["Whether the gap is direct is judged in the zone of the magnetic cell, which is twice as large as the crystal's primitive cell and folds its bands.", "Excitations within a partly filled d shell can absorb light far below this gap.", "That is with the moments along c, and is only an estimate, since a magnet's band edges may be other states in the two methods.", "The remaining notes are on the crystal's structure and ground state.", "r²SCAN+U can choose the wrong magnetic order, or give one to a crystal that really has none."], "values": {"band_gap_eV": 2.6, "gap_type": "indirect", "least_direct_gap_eV": 2.8, "band_gap_with_spin_orbit_eV": 2.6, "sizes_of_the_largest_moments_within_atomic_spheres_μB": {"Co": 2.83, "O": 0.33}}, "structure": {"cell": {"a": 3.436, "b": 13.966, "c": 10.529}, "sites": [["Tl", "4a", 0, 0.2086, 0], ["Sr", "4a", 0, 0.1044, 0.3373], ["Sr", "4a", 0, 0.1441, 0.7064], ["Co", "4a", 0, 0.4754, 0.5748], ["O", "4a", 0, 0.0405, -0.006], ["O", "4a", 0, 0.2828, 0.3556], ["O", "4a", 0, 0.3285, 0.6369], ["O", "4a", 0, 0.3719, 0.02], ["O", "4a", 0, 0.49, 0.2372]], "relaxed_in": "r²SCAN+U (U = 2.3 eV on Co)", "starting_structure": "a calculated one from the Alexandria database"}, "ground_state": {"method": "r²SCAN+U", "program": "dft", "energy_above_hull_meV_per_atom": 37, "band_gap_eV": 1.72, "band_gap_with_spin_orbit_eV": 1.72, "magnetic_order": "antiferromagnetic"}, "notes_on_the_results": {"notes": ["Spin–orbit coupling doesn't change the gap in r²SCAN+U on this structure, and so is taken not to change HSE06's."]}, "run_times": {"this_property": ["HSE06 single point with band energies (36 atoms, 12 k-points, bands at 7 k-points, spin-polarised): 2.1 min on 16 vCPUs (AMD EPYC)."]}}